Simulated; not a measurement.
{"material": "amorphous SiO₂/largely crystalline HfO₂ with an oxide layer of 75% B and 25% Ba", "family": "dipole layers between amorphous silica and largely crystalline hafnia", "design": {"dopant": "B", "codopant": "Ba", "share": 25}, "added_cations_1e14_per_cm2": {"B": 5.44, "Ba": 1.81}, "method": "Learned potentials made this structure. NEP89 quenched the two films, and PET-MAD relaxed them, and then, with every mass set to 25 u, melted the middle of the stack at 5000 K, held it at 3200 K for 4.5 ps, cooled it to 1400 K in 9 ps and then to 100 K, and relaxed it. r²SCAN at 500 eV (PAW, Γ point, dipole correction) then relaxed it for up to 12 steps, towards 0.12 eV/Å. Atoms tagged 0 stayed where the potentials put them, and those tagged 2 moved as one body. The undoped stacks' and crystalline oxides' values were calculated beforehand in the DFT code, with the same PAW files. A threshold shift is the vacuum step of a blank, which is the same stack with a layer of HfO₂, less this stack's.", "check_against_measurements": "This method missed its check: for six elements, differences between mean shifts were 0.32 V off, where 0.25 was allowed and predicting no change gives 0.44. That supports a large change's direction, and not its size. The other quantities are unchecked. No measured shift was compared for B. No measured shift was compared for Ba.", "limits": "There is no silicon channel, gate metal or fixed charge, and the layer was put at the interface by hand. The potentials have no explicit long-range electrostatics. PET-MAD's energies favour large dipoles more than r²SCAN's do, so it probably exaggerates differences between layers. The slab's free faces can set its gap. The melt's height is fixed by an assumed volume for each oxide, which the added thickness mostly repeats.", "note": "This is one small glass. Its step scatters from glass to glass by 0.6 to 1.2 V, depending on the layer, so only the mean of many is a prediction. A state's shares are as the DFT code divides it among the atoms, and another division would give other shares.", "zero_of_the_shifts": "The blank only adds HfO₂ to HfO₂, which should shift nothing, yet its vacuum step lies 0.26 ± 0.05 V from that of the stack with no layer, for an unknown cause. So the zero of these shifts is unsure by about that much, and those from the blank were mostly more negative than the measured ones.", "threshold_shift_of_all_cells_V": {"mean": -0.662, "standard_error": 0.083, "cells": 128, "mean_from_the_stack_with_no_layer": -0.397}, "r2SCAN": {"vacuum_step_hafnia_less_silica_eV": 0.243, "slab_gap_eV": 3.663, "highest_filled_state_shares": {"Si": 0.0, "O": 0.96, "Hf": 0.04, "Ba": 0.0, "B": 0.0}, "lowest_empty_state_shares": {"Si": 0.01, "O": 0.39, "Hf": 0.57, "Ba": 0.01, "B": 0.02}, "threshold_shift_V": -2.038, "largest_force_left_eV_per_angstrom": 0.053, "dopants": {"B": {"effective_coordination_number": 2.8, "oxygen_bond_angstrom": 1.355, "share_of_its_oxygens_on_Si": 0.19, "share_of_its_oxygens_on_Hf": 0.69}, "Ba": {"effective_coordination_number": 5.02, "oxygen_bond_angstrom": 2.712, "share_of_its_oxygens_on_Si": 0.4, "share_of_its_oxygens_on_Hf": 0.5}}, "Si_O_Si_bridges": 45, "oxygens_on_one_Si": 6, "O_O_bonds": 0}, "structure_from_the_learned_potentials": {"cell_angstrom": [10.5, 10.5, 29.0], "elements": "Si O O Si O O Si O O O O O O O O O O O Si Si O Si O O O O Si Si O O Si O O Si Si O Si O Si Si O O O O Si Si O O O O O O O Si Si O O O Si Si Si O O Si O O O Si O O O Si O O O O Hf O O O O Hf O O O O Hf O O O O O O Hf O Hf O O Hf O O O O Hf Hf Hf Hf Hf O Hf Hf Hf Hf O Hf Hf Hf O Hf O O O O Hf O Hf O O O O O O O O O O Hf O O Hf O Hf O O Ba B B O O O O B B O O Ba O O O O O B B", "tags": "0010011010001101100100001001101110110010011110000110110111001001011101011112112111121122221212222122122211212111212211221112211122121222112221121111111111111111111", "positions_angstrom": [[9.808, 4.388, 6.077], [6.827, 3.411, 7.871], [10.071, 6.176, 12.454], [0.954, 9.727, 6.524], [6.502, 7.398, 5.528], [5.028, 6.784, 9.871], [3.042, 4.531, 9.287], [2.878, 5.903, 8.433], [8.204, 7.873, 9.834], [0.759, 0.532, 5.539], [5.803, 4.938, 6.08], [9.678, 7.114, 7.532], [5.637, 5.773, 12.409], [3.923, 1.375, 11.68], [9.866, 4.404, 7.692], [3.133, 8.362, 9.36], [8.214, 9.717, 11.811], [4.779, 7.23, 7.366], [6.358, 0.833, 6.512], [8.988, 9.15, 10.49], [8.28, 4.0, 5.683], [10.03, 7.358, 5.969], [0.396, 3.266, 5.584], [7.738, 0.859, 7.411], [6.233, 4.584, 10.186], [0.888, 8.255, 5.843], [6.811, 3.658, 6.274], [0.313, 6.839, 11.155], [2.152, 9.89, 11.192], [4.859, 0.7, 7.228], [0.032, 4.35, 9.168], [4.139, 8.366, 11.928], [5.684, 3.18, 12.536], [3.263, 0.778, 7.663], [5.828, 3.426, 9.132], [3.623, 4.831, 10.806], [3.914, 7.117, 8.709], [10.159, 9.804, 7.546], [5.475, 1.886, 11.585], [6.037, 6.415, 6.724], [4.265, 3.652, 8.69], [10.381, 3.546, 12.521], [5.897, 2.069, 10.026], [1.591, 3.851, 9.211], [5.111, 5.545, 10.878], [0.844, 1.93, 6.389], [7.196, 6.24, 7.882], [6.655, 10.052, 5.531], [10.175, 5.834, 5.402], [1.192, 1.729, 11.161], [10.475, 5.81, 9.919], [2.39, 1.992, 6.952], [1.886, 7.137, 11.351], [2.575, 0.892, 10.813], [7.415, 8.677, 5.926], [10.317, 8.382, 10.937], [9.748, 3.208, 10.031], [3.06, 0.995, 9.264], [9.21, 0.554, 8.058], [8.287, 7.394, 8.301], [10.23, 2.42, 11.374], [6.299, 2.237, 5.668], [8.869, 8.301, 5.281], [2.874, 8.434, 11.009], [10.222, 1.77, 7.589], [7.955, 4.629, 13.1], [3.421, 2.569, 15.282], [6.334, 4.502, 13.23], [7.6, 8.695, 7.568], [9.048, 0.028, 9.601], [2.43, 9.941, 7.192], [9.587, 4.792, 13.182], [10.344, 2.175, 16.719], [8.313, 4.883, 17.798], [6.413, 5.384, 20.007], [6.261, 8.987, 23.707], [5.771, 7.833, 17.176], [2.698, 5.373, 20.074], [2.763, 8.989, 23.709], [5.879, 2.753, 17.453], [9.864, 5.162, 20.03], [0.656, 8.187, 16.728], [4.312, 1.313, 18.474], [4.508, 6.584, 21.705], [0.953, 4.717, 17.336], [7.199, 6.563, 16.012], [4.506, 2.586, 23.281], [9.76, 6.548, 23.666], [1.01, 9.308, 21.896], [2.76, 3.734, 23.719], [10.184, 9.527, 15.538], [6.257, 1.293, 23.652], [4.637, 7.809, 15.416], [2.76, 10.424, 22.176], [1.002, 1.338, 21.696], [6.262, 10.424, 22.179], [4.506, 1.333, 21.696], [2.292, 7.825, 15.662], [9.761, 10.428, 22.182], [9.761, 8.991, 23.714], [1.218, 7.304, 18.464], [4.511, 9.306, 21.89], [8.01, 1.337, 21.7], [4.512, 7.84, 23.286], [10.443, 1.111, 18.363], [7.125, 1.136, 16.519], [1.007, 2.586, 23.286], [6.645, 4.537, 16.617], [6.255, 3.735, 23.709], [1.081, 4.499, 19.301], [8.239, 6.222, 19.515], [9.743, 4.0, 16.495], [8.013, 7.84, 23.286], [7.416, 7.726, 18.414], [6.258, 5.174, 22.185], [2.758, 5.175, 22.192], [4.552, 5.717, 19.396], [9.362, 7.963, 19.781], [1.01, 7.842, 23.291], [9.758, 1.295, 23.657], [4.163, 3.718, 18.781], [2.647, 9.764, 20.0], [4.74, 7.74, 18.934], [9.76, 5.178, 22.192], [8.013, 6.586, 21.704], [0.809, 8.692, 19.798], [9.835, 10.354, 20.026], [6.193, 10.073, 20.026], [8.011, 4.06, 21.899], [8.014, 9.309, 21.894], [7.891, 3.039, 15.96], [2.76, 6.547, 23.662], [0.807, 2.589, 19.284], [2.756, 1.293, 23.647], [1.009, 4.061, 21.904], [6.263, 6.544, 23.657], [7.944, 9.556, 19.272], [0.754, 9.788, 17.994], [4.505, 4.057, 21.894], [8.008, 2.588, 23.286], [9.757, 3.737, 23.718], [4.357, 9.916, 19.011], [8.421, 0.709, 18.081], [1.006, 6.589, 21.708], [5.959, 8.803, 13.319], [4.735, 2.601, 18.301], [8.367, 7.266, 15.814], [5.107, 5.738, 17.374], [6.603, 0.823, 12.145], [8.951, 1.505, 11.857], [3.745, 9.173, 17.091], [4.407, 1.811, 15.246], [8.899, 9.588, 15.192], [8.127, 0.206, 15.084], [6.385, 9.808, 17.389], [3.012, 5.068, 15.549], [9.56, 6.99, 16.39], [10.078, 4.794, 14.715], [5.802, 4.553, 14.753], [8.166, 8.386, 15.014], [5.421, 1.037, 15.203], [7.952, 0.587, 11.923], [3.518, 8.344, 16.028]]}, "structure_after_r2SCAN": {"cell_angstrom": [10.5, 10.5, 29.0], "elements": "Si O O Si O O Si O O O O O O O O O O O Si Si O Si O O O O Si Si O O Si O O Si Si O Si O Si Si O O O O Si Si O O O O O O O Si Si O O O Si Si Si O O Si O O O Si O O O Si O O O O Hf O O O O Hf O O O O Hf O O O O O O Hf O Hf O O Hf O O O O Hf Hf Hf Hf Hf O Hf Hf Hf Hf O Hf Hf Hf O Hf O O O O Hf O Hf O O O O O O O O O O Hf O O Hf O Hf O O Ba B B O O O O B B O O Ba O O O O O B B", "tags": "0010011010001101100100001001101110110010011110000110110111001001011101011112112111121122221212222122122211212111212211221112211122121222112221121111111111111111111", "positions_angstrom": [[9.808, 4.388, 6.077], [6.827, 3.411, 7.871], [10.075, 6.2, 12.431], [0.954, 9.727, 6.524], [6.502, 7.398, 5.528], [5.033, 6.766, 9.853], [3.045, 4.531, 9.289], [2.878, 5.903, 8.433], [8.195, 7.874, 9.834], [0.759, 0.532, 5.539], [5.803, 4.938, 6.08], [9.678, 7.114, 7.532], [5.671, 5.762, 12.39], [3.954, 1.381, 11.667], [9.866, 4.404, 7.692], [3.141, 8.36, 9.368], [8.285, 9.708, 11.833], [4.779, 7.23, 7.366], [6.358, 0.833, 6.512], [9.004, 9.141, 10.485], [8.28, 4.0, 5.683], [10.03, 7.358, 5.969], [0.396, 3.266, 5.584], [7.738, 0.859, 7.411], [6.237, 4.582, 10.173], [0.888, 8.255, 5.843], [6.811, 3.658, 6.274], [0.336, 6.835, 11.138], [2.2, 9.884, 11.218], [4.859, 0.7, 7.228], [0.042, 4.334, 9.165], [4.185, 8.328, 11.917], [5.74, 3.164, 12.52], [3.263, 0.778, 7.663], [5.828, 3.422, 9.132], [3.625, 4.829, 10.808], [3.914, 7.117, 8.709], [10.159, 9.804, 7.546], [5.513, 1.876, 11.578], [6.037, 6.415, 6.724], [4.265, 3.652, 8.69], [10.41, 3.576, 12.474], [5.909, 2.062, 10.011], [1.602, 3.84, 9.189], [5.12, 5.541, 10.878], [0.844, 1.93, 6.389], [7.196, 6.24, 7.882], [6.655, 10.052, 5.531], [10.175, 5.834, 5.402], [1.218, 1.72, 11.158], [10.498, 5.792, 9.911], [2.39, 1.992, 6.952], [1.905, 7.131, 11.357], [2.6, 0.885, 10.822], [7.415, 8.677, 5.926], [10.355, 8.373, 10.853], [9.767, 3.173, 10.007], [3.068, 0.978, 9.263], [9.21, 0.554, 8.058], [8.287, 7.394, 8.301], [10.253, 2.417, 11.371], [6.299, 2.237, 5.668], [8.869, 8.301, 5.281], [2.905, 8.421, 11.024], [10.222, 1.77, 7.589], [7.984, 4.631, 13.048], [3.44, 2.604, 15.209], [6.369, 4.499, 13.22], [7.6, 8.695, 7.568], [9.038, 0.02, 9.592], [2.43, 9.941, 7.192], [9.608, 4.807, 13.163], [10.394, 2.212, 16.675], [8.366, 4.932, 17.774], [6.47, 5.417, 19.963], [6.329, 9.004, 23.665], [5.823, 7.896, 17.17], [2.757, 5.419, 20.044], [2.83, 9.006, 23.667], [5.875, 2.808, 17.403], [9.916, 5.178, 19.989], [0.706, 8.262, 16.678], [4.324, 1.375, 18.441], [4.575, 6.601, 21.663], [0.989, 4.74, 17.346], [7.252, 6.597, 15.969], [4.573, 2.603, 23.239], [9.827, 6.565, 23.624], [1.077, 9.325, 21.854], [2.827, 3.751, 23.677], [10.188, 9.624, 15.534], [6.324, 1.31, 23.61], [4.684, 7.856, 15.398], [2.827, 10.44, 22.134], [1.069, 1.355, 21.654], [6.329, 10.441, 22.137], [4.573, 1.35, 21.653], [2.338, 7.915, 15.607], [9.828, 10.445, 22.14], [9.829, 9.008, 23.672], [1.283, 7.365, 18.39], [4.578, 9.323, 21.848], [8.077, 1.354, 21.658], [4.579, 7.857, 23.244], [10.486, 1.141, 18.313], [7.13, 1.194, 16.521], [1.074, 2.603, 23.244], [6.7, 4.591, 16.616], [6.322, 3.752, 23.667], [1.148, 4.502, 19.31], [8.308, 6.263, 19.49], [9.794, 4.033, 16.487], [8.08, 7.857, 23.244], [7.469, 7.782, 18.392], [6.325, 5.191, 22.143], [2.826, 5.192, 22.149], [4.609, 5.785, 19.388], [9.444, 7.992, 19.732], [1.078, 7.859, 23.249], [9.825, 1.312, 23.614], [4.121, 3.791, 18.67], [2.714, 9.8, 19.963], [4.812, 7.803, 18.926], [9.827, 5.195, 22.15], [8.08, 6.603, 21.662], [0.89, 8.736, 19.75], [9.902, 10.388, 19.981], [6.267, 10.125, 19.994], [8.078, 4.077, 21.857], [8.081, 9.326, 21.852], [7.928, 3.083, 15.966], [2.827, 6.564, 23.62], [0.859, 2.599, 19.24], [2.823, 1.31, 23.605], [1.076, 4.078, 21.862], [6.33, 6.561, 23.614], [8.023, 9.598, 19.268], [0.831, 9.844, 17.944], [4.572, 4.074, 21.852], [8.075, 2.605, 23.244], [9.824, 3.754, 23.676], [4.432, 9.984, 18.999], [8.458, 0.745, 18.042], [1.073, 6.606, 21.666], [5.989, 8.847, 13.379], [4.719, 2.667, 18.234], [8.407, 7.324, 15.79], [5.17, 5.805, 17.36], [6.639, 0.794, 12.104], [8.979, 1.504, 11.86], [3.792, 9.21, 17.08], [4.413, 1.83, 15.198], [8.903, 9.675, 15.192], [8.122, 0.287, 15.05], [6.389, 9.877, 17.372], [3.082, 5.119, 15.653], [9.612, 7.054, 16.336], [10.095, 4.812, 14.686], [5.856, 4.568, 14.737], [8.166, 8.47, 15.031], [5.424, 1.05, 15.166], [7.996, 0.575, 11.925], [3.566, 8.404, 16.004]]}, "run_times": ["melt and quench of 2 cells with the learned potential PET-MAD, 64 runs (163 atoms): 2,264 to 5,945 s each on 4 vCPUs (AMD EPYC, Intel Xeon).", "r²SCAN relaxation, 128 runs (163 atoms): 100 to 1,123 s each on 16 vCPUs (AMD EPYC, Intel Xeon).", "HSE06 single point, 4 runs (163 atoms): 363 to 443 s each on 16 vCPUs (AMD EPYC)."]}